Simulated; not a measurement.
{"formula": "Zr3Ni7As4", "space_group": "C2/m", "property": "band gap", "method": {"name": "HSE06, without phonons or spin–orbit coupling", "program": "dft", "known_error": "In our tests HSE06 closed several narrow gaps, of up to 0.3 eV, and an optical one of 0.75 eV. A zero can also be false where the real crystal has a lower symmetry."}, "values": {"band_gap_eV": 0.0}, "structure": {"cell": {"a": 14.323, "b": 3.806, "c": 8.773, "beta": 125.54}, "sites": [["Zr", "2a", 0, 0, 0], ["Zr", "4i", 0.3229, 0, 0.33], ["Ni", "2c", 0, 0, 0.5], ["Ni", "4i", 0.1589, 0, 0.4262], ["Ni", "4i", 0.3131, 0, 0.9788], ["Ni", "4i", 0.4899, 0, 0.6993], ["As", "4i", 0.1111, 0, 0.8282], ["As", "4i", 0.3398, 0, 0.7372]], "relaxed_in": "r²SCAN", "starting_structure": "a guess, made by putting other elements into another crystal's structure, and relaxing or resizing it with learned potentials"}, "ground_state": {"method": "r²SCAN", "program": "dft", "energy_above_hull_meV_per_atom": 0, "band_gap_eV": 0.0, "magnetic_order": "none"}, "run_times": {"this_property": ["HSE06 single point with band energies (14 atoms, 81 k-points, bands at 14 k-points): 61 s on 16 vCPUs (Intel Xeon)."]}}